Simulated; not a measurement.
{"formula": "Sc7Ir2S2", "space_group": "Imm2", "property": "plasma frequency and Fermi velocity", "method": {"name": "r²SCAN", "program": "The DFT code and BoltzTraP2 26.3.1", "known_error": "In our tests on 28 metals, its plasma frequencies missed the measured ones by 13% in the median and were mostly too high, most of all in the magnets Fe and FeSn, at 1.7 and 2.6 times the measured."}, "notes": ["BoltzTraP2 interpolated the bands from 498 irreducible k-points. The sums over the Fermi surface are at 300 K, without spin–orbit coupling. The plasma frequency is Drude's, unscreened. All electrons are taken to have one mean free path λ, which isn't calculated. Correlations that make electrons heavier are left out."], "structure": {"cell": {"a": 3.656, "b": 13.747, "c": 8.47}, "sites": [["Sc", "2a", 0, 0, 0], ["Sc", "4d", 0, 0.1199, 0.4088], ["Sc", "4d", 0, 0.3191, 0.6302], ["Sc", "4d", 0, 0.3653, 0.2502], ["Ir", "4d", 0, 0.2368, 0.9317], ["S", "2a", 0, 0, 0.655], ["S", "2b", 0, 0.5, 0.7517]], "relaxed_in": "r²SCAN", "starting_structure": "a calculated one, made by putting other elements into a structure from the Materials Project or the Crystallography Open Database and relaxing it with the learned potential PET-OMat"}, "values": {"plasma_frequency_eV": 1.38, "rms_fermi_velocity_1e5_m_per_s": 1.68, "resistivity_times_mean_free_path_1e-16_ohm_m2": 47.7, "lowest_plasma_frequency_eV": 0.81, "highest_plasma_frequency_eV": 2.08, "resistivity_times_mean_free_path_along_best_axis_1e-16_ohm_m2": 22.2, "resistivity_times_mean_free_path_along_worst_axis_1e-16_ohm_m2": 112}, "ground_state": {"method": "r²SCAN", "program": "dft", "energy_above_hull_meV_per_atom": 34, "magnetic_order": "none"}, "notes_on_the_results": {"notes": ["The plasma frequency is 2.08 eV along a, 0.83 along c and 0.81 along b, with a root mean square of 1.38. On their own k-mesh, these sums have 0.50 states per eV and atom at the Fermi level.", "The resistivity times λ is 22.2 × 10⁻¹⁶ Ω m² along a, 112 along c and 112 along b, with a harmonic mean of 47.7."]}, "run_times": {"this_property": ["r²SCAN single point with band energies, 5 runs (11 atoms, 225 k-points): from 12 s (bands at 76 k-points) to 34 s (bands at 498 k-points) on 16 vCPUs (AMD EPYC), summing to 2.1 min.", "BoltzTraP2, band interpolation and Boltzmann transport, 3 runs (11 atoms): from 4 s (8 bands, 76 irreducible k-points) to 6 s (9 bands, 498 irreducible k-points) on 4 vCPUs (Intel Xeon), summing to 15 s.", "Together these used 35 vCPU-minutes."]}}